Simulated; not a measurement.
{"formula": "Zr5S8", "space_group": "R-3m", "property": "surface energy and work function", "of": {"face": "(0 1 -1 2)", "terminations": ["Zr3S4, with Zr2S4 at 2.58 Å beneath it as cut", "Zr2S4, with Zr3S4 at 2.58 Å beneath it as cut"]}, "method": {"name": "r²SCAN on a slab", "program": "dft", "known_error": "In our r²SCAN tests, work functions were 0.2 eV too low on average and up to 0.7 (37 faces of 16 crystals), and five elements' mean surface energies within 21% of measurement; compounds' are untested."}, "notes": ["The surface stress is rough: in our test on one face of a metal, it went from 0.8 to 1.9 N/m with the mesh and the thickness.", "The cut breaks 9.4 Zr–S (2.55 to 2.61 Å) bonds per nm², for the two new faces together.", "The slab's two sides differ, so its energy and stress are their means, and any pair of numbers is in the order of the terminations.", "The slab is bare and stoichiometric. A learned potential (PET-OMat) chose its cut and starting positions, from which r²SCAN relaxed it, with its middle held. A reconstruction may have been missed, and no other thickness was tried."], "caution": "The crystal's structure or ground state is in some doubt; see the notes after the results.", "values": {"mean_surface_energy_J_per_m2": 0.6, "work_function_eV": [3.71, 4.48], "mean_tensile_surface_stress_averaged_over_directions_N_per_m": 1.0, "outer_atoms_move_out_from_slab_middle_A": [{"S": {"least": 0.1, "greatest": 0.41}, "Zr": -0.17}, {"S": {"least": -0.06, "greatest": 0.8}, "Zr": -0.12}]}, "structure": {"cell": {"a": 7.28, "c": 17.972}, "sites": [["Zr", "3a", 0, 0, 0], ["Zr", "3b", 0, 0, 0.5], ["Zr", "9d", 0.5, 0, 0.5], ["S", "6c", 0, 0, 0.2473], ["S", "18h", 0.1649, 0.8351, 0.5854]], "relaxed_in": "r²SCAN", "starting_structure": "a guess, made by putting other elements into another crystal's structure, and relaxing or resizing it with learned potentials", "slab": {"atoms": 26, "thickness_A": 10.3, "surface_cell": {"a": 7.28, "b": 7.32, "gamma": 90.0}}}, "ground_state": {"method": "r²SCAN", "program": "dft", "energy_above_hull_meV_per_atom": 0, "magnetic_order": "none"}, "notes_on_the_results": {"notes": ["The remaining notes are on the crystal's structure and ground state.", "Learned potentials relaxed some other structures of this formula and put them higher, and DFT didn't calculate them, so one may still be lower."]}, "run_times": {"this_property": ["The learned potential PET-OMat, first guess at the structure, which DFT may not use (13 atoms): 7 s on 4 vCPUs (Intel Xeon).", "The learned potential PET-OMat, screening and relaxations of candidate slabs, 3 runs (at most 112 atoms): from 43 s (1 face) to 2.3 min (13 faces) on 16 vCPUs, summing to 4.0 min.", "r²SCAN relaxation in a fixed cell, 4 runs (cell with vacuum): from 17 s (26 atoms, 25 k-points, 5 steps) to 60 s (52 atoms, 15 k-points, 6 steps) on 16 vCPUs (AMD EPYC), summing to 2.2 min.", "r²SCAN single point, 8 runs: from 13 s (26 atoms, 64 k-points, cell with vacuum) to 77 s (26 atoms, 440 k-points) on 16 vCPUs (AMD EPYC), summing to 4.9 min.", "Together these used 3.0 vCPU-hours.", "These runs were for 4 cuts of its faces together."]}}